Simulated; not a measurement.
{"formula": "SrAl2SiS6", "space_group": "C2/c", "property": "orbital make-up of the electronic states", "method": {"name": "r²SCAN+rVV10, with Löwdin's projections of the states", "program": "our DFT code", "known_error": "In our tests on 61 crystals, our DFT code and VASP agreed within 0.05 eV on a centre and 1 point on a share nine times in ten, but another choice of orbitals often changes a share by 10 to 60% of itself, and typically moves a centre by 0.1 eV, or by 0.3 for an early metal's d and 0.7 for a metal's p."}, "notes": ["Our DFT code projects the states on free atoms' orbitals, made orthogonal by Löwdin's method, and our own script averages over energy, so counts and shares are approximate.", "A shell's centre is the mean energy of the middle 80% of its filled states, over all its element's atoms, and its marks are the means around their 10% and 90% points. Its count includes its share of the bonds, so a formally empty shell has one too.", "Energies are from the valence-band top, and states are counted down to −17 eV. A shell may have gaps between its marks, so its centre is a mean and needn't be a level. Weight in a distant band can pull a mark far out, and the centre too.", "The shares of the highest filled and the lowest empty state are means over any states that are degenerate with them. Those within 0.3 eV can differ, since a flatter band nearby can outweigh that state.", "The empty d shell of Sr is projected on for the shares, and not for the counts.", "The d shell of Sr is wide enough to take in part of the neighbours' states, so its weight in the filled states can be too high.", "The remaining notes are on the crystal's structure and ground state.", "The gap in r²SCAN+rVV10 is typically 20 to 30% too narrow, by our tests."], "caution": "Some of these results are doubtful; see the notes after them.", "structure": {"cell": {"a": 12.425, "b": 13.017, "c": 6.716, "beta": 115.27}, "sites": [["Sr", "4e", 0, 0.1463, 0.25], ["Al", "8f", 0.2349, 0.0854, 0.8668], ["Si", "4e", 0, 0.6962, 0.25], ["S", "8f", 0.0745, 0.3837, 0.0545], ["S", "8f", 0.1397, 0.2312, 0.6952], ["S", "8f", 0.1589, 0.0333, 0.0946]], "relaxed_in": "r²SCAN+rVV10", "starting_structure": "a calculated one from the Alexandria database"}, "values": {"filled_shells": {"Al 3p": {"electrons_per_atom": 1.6, "centre_eV": null, "lower_mark_eV": null, "upper_mark_eV": -1.9}, "Si 3p": {"electrons_per_atom": 2.2, "centre_eV": null, "lower_mark_eV": null, "upper_mark_eV": -2.8}, "S 3p": {"electrons_per_atom": 4.8, "centre_eV": -2.33, "lower_mark_eV": -5.2, "upper_mark_eV": -0.8}}, "shares_within_0.3_eV_of_the_valence_band_top_percent": {"S 3p": 93, "Sr 4d": 3, "Si 3p": 1, "Al 3p": 1, "the rest": 3}, "shares_within_0.3_eV_of_the_conduction_band_bottom_percent": {"S 3p": 22, "Sr 4d": 15, "Al 3p": 15, "Si 3p": 2, "the rest": 45}, "shares_of_the_highest_filled_state_percent": {"S 3p": 95, "Sr 4d": 2, "Si 3p": 1, "the rest": 2}, "shares_of_the_lowest_empty_state_percent": {"S 3p": 17, "Al 3p": 17, "Sr 4d": 17, "Si 3p": 1, "the rest": 48}}, "ground_state": {"method": "r²SCAN+rVV10", "program": "our DFT code", "energy_above_hull_meV_per_atom": 81, "magnetic_order": "none"}, "notes_on_the_results": {"notes": ["Part of Al 3p lies far down, among the s bands, which pull its lower mark down to −12.9 eV, and can pull its centre too, which comes out at −6.48 eV, so neither is given as a value.", "Part of Si 3p lies far down, among the s bands, which pull its lower mark down to −12.8 eV, and can pull its centre too, which comes out at −6.64 eV, so neither is given as a value.", "The rest of the states lies in shells that aren't named, such as most elements' outer s, or in no orbital, as between the atoms. At the conduction-band bottom it is so large that the named shells are a poor description. Most metals' empty p shells aren't projected on, so their neighbours' counts and shares take in part of that weight."]}, "run_times": {"this_property": ["Our DFT code, r²SCAN+rVV10 single point with density of states, 2 runs (20 atoms, 36 k-points, 441-point k-mesh for the density of states): 39 to 43 s each on 16 vCPUs (AMD EPYC).", "Of these, the runs added for the analysis of the shells (methods run: r²SCAN+rVV10) used 11 vCPU-minutes.", "Of these, the runs added for the analysis of the band edges (methods run: r²SCAN+rVV10) used 10 vCPU-minutes.", "A calculation may also rest on runs that weren't added for it."]}}